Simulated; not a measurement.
{"formula": "Gd6MgSi2S14", "space_group": "P3", "property": "relaxed structure and formation energy", "method": {"name": "r²SCAN", "program": "dft", "known_error": "On compounds other than oxides and halides in our tests, it missed measured formation enthalpies by 0.06 eV per atom and volumes by 1.6% on average. Its competing phases and elements may have used any of our builds. Put on one zero, their energies agreed within 0.13 meV per atom in nine of ten, but about one magnetic run in fifty ended in another state."}, "notes": ["A learned potential took the relaxation's first steps, and DFT finished it. No distortion of lower symmetry was looked for, except any that an order of spins or orbitals brings, so the crystal may be unstable against one.", "The hull is built from a list of measured and predicted phases of these elements, in the same method. Most of those were relaxed by a learned potential and then loosely by DFT, which in a few left the potential's cell as it was.", "A label such as Gd1 counts that element's sites, in the structure's order.", "Our list of phases has no other structure of this formula, so none was compared.", "The gap in r²SCAN is typically 20 to 30% too narrow, by our tests.", "r²SCAN can choose the wrong magnetic order, or give one to a crystal that really has none."], "caution": "Some of these results are doubtful; see the notes after them.", "values": {"formation_energy_eV_per_atom": -1.915, "energy_above_hull_meV_per_atom": 0, "cohesive_energy_eV_per_atom": 5.24, "band_gap_eV": 2.32, "gap_is_direct": false, "least_direct_gap_eV": 2.42, "density_g_per_cm3": 5.0, "volume_Å3_per_atom": 21.27, "magnetic_order": "ferrimagnetic", "kind_of_order_is_decided_in_this_method": false, "net_moment_μB_per_formula_unit": 0.0, "dimensions_of_bonding": 3, "is_polar": true, "nearest_neighbours_Å": {"Si–S": 2.09, "Mg–S": 2.57, "Gd–S": 2.77}, "neighbours": {"Gd1 and Gd2": "8 S at 2.77 to 3.14 Å", "Mg": "6 S (3 at 2.57 and 3 at 2.58 Å) [MgS₆ octahedron, angles 85 to 95°]", "Si1 and Si2": "4 S at 2.09 to 2.13 Å [SiS₄ tetrahedron, angles 106 to 113°]", "S1, S2, S4 and S6": "1 Si at 2.09 to 2.13 Å and 3 Gd at 2.81 to 3.00 Å", "S3 and S5": "1 Mg at 2.57 to 2.58 Å and 4 Gd at 2.77 to 3.14 Å"}, "shortest_distances_of_other_pairs_Å": {"Gd–Mg": 3.41, "Gd–Si": 3.59}, "lowest_mixture_of_other_formulas": [{"formula": "Gd2S3", "space_group": "Pnma", "share_of_atoms": 0.435, "formation_energy_eV_per_atom": -2.356, "structure_is_from": "the Materials Project"}, {"formula": "Gd4Si3S12", "space_group": "P2_1/c", "share_of_atoms": 0.413, "formation_energy_eV_per_atom": -1.624, "structure_is_from": "the Materials Project"}, {"formula": "Mg2SiS4", "space_group": "Pnma", "share_of_atoms": 0.152, "formation_energy_eV_per_atom": -1.327, "structure_is_from": "the Materials Project"}], "energy_above_that_mixture_meV_per_atom": -18}, "structure": {"cell": {"a": 9.987, "c": 5.664}, "sites": [["Gd", "3d", 0.1264, 0.3571, 0], ["Gd", "3d", 0.3581, 0.2318, 0.5063], ["Mg", "1a", 0, 0, 0.2745], ["Si", "1b", "1/3", "2/3", 0.4108], ["Si", "1c", "2/3", "1/3", 0.9192], ["S", "1b", "1/3", "2/3", 0.7806], ["S", "1c", "2/3", "1/3", 0.2882], ["S", "3d", 0.0872, 0.2488, 0.5174], ["S", "3d", 0.109, 0.5867, 0.2652], ["S", "3d", 0.2489, 0.1594, 0.0347], ["S", "3d", 0.5221, 0.1093, 0.7716]], "relaxed_in": "r²SCAN", "before_relaxation": {"source": "a guess, made by putting other elements into another crystal's structure, and relaxing or resizing it with learned potentials", "space_group": "P3", "cell": {"a": 10.021, "c": 5.654}, "sites": [["Gd", "3d", 0.1249, 0.3567, 0], ["Gd", "3d", 0.3576, 0.233, 0.5058], ["Mg", "1a", 0, 0, 0.2717], ["Si", "1b", "1/3", "2/3", 0.4105], ["Si", "1c", "2/3", "1/3", 0.9179], ["S", "1b", "1/3", "2/3", 0.7802], ["S", "1c", "2/3", "1/3", 0.287], ["S", "3d", 0.086, 0.2488, 0.5137], ["S", "3d", 0.11, 0.5877, 0.2645], ["S", "3d", 0.2488, 0.1606, 0.0313], ["S", "3d", 0.5219, 0.1104, 0.7702]]}}, "notes_on_the_results": {"notes": ["Through its 8 S, each Gd shares faces with 2 Gd and 1 Mg, edges with 4 Gd and 1 Si, and corners with 6 Gd, 1 Mg and 2 Si. Through its 6 S, Mg shares faces with 6 Gd, and corners with 6 Gd. Through its 4 S, each Si shares edges with 3 Gd, and corners with 6 Gd.", "The formation energy is relative to ferromagnetic hcp Gd, hcp Mg, diamond Si and orthorhombic S₈.", "The relaxed crystal is itself among the listed phases, one built by analogy with a form of Y₆MgSi₂S₁₄.", "The magnetic order is undecided, since the lowest states are too close to rank with confidence. Its opposed Gd moments are equal, as in an antiferromagnet, and it counts as ferrimagnetic only because no symmetry relates their sites.", "The band gap runs from the top of the valence bands at Γ in the spin of the negative moments to the bottom of the conduction bands at a point near k = (0.33, 0.26, 0.01) in the other. The least direct gap within one spin lies at M. Here k is in the reciprocal axes of the conventional cell."]}, "run_times": {"relaxation_and_ground_state": ["The learned potential PET-OMat, first guess at the structure, which DFT may not use (23 atoms): 21 s on 4 vCPUs (Intel Xeon).", "r²SCAN single point, 3 runs (23 atoms, spin-polarised): from 28 s (16 k-points, light settings) to 52 s (24 k-points) on 4 vCPUs (Intel Xeon), summing to 1.8 min.", "r²SCAN single point, 20 runs (spin-polarised): from 6 s (23 atoms, 16 k-points, light settings) to 2.9 min (23 atoms, 128 k-points) on 16 vCPUs, summing to 12 min.", "r²SCAN relaxation (23 atoms, 24 k-points, spin-polarised, 6 steps): 35 s on 16 vCPUs (Intel Xeon).", "r²SCAN single point with band energies, 2 runs (23 atoms, 128 k-points, spin-polarised): 2.8 min (bands at 67 k-points) and 3.5 min (bands at 77 k-points) on 16 vCPUs (Intel Xeon).", "Together these used 5.3 vCPU-hours."]}}